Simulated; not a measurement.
{"formula": "GaCrNbO6", "space_group": "P4_2nm", "property": "band gap and magnetic moments under pressure", "method": {"name": "r²SCAN+U (U = 1 eV on Cr), from cells of slightly less and more volume with the shape and atoms relaxed, at 0 K", "program": "dft", "known_error": "In our tests of r²SCAN on nine mostly stiff crystals without moments, the gap's dE/d ln V was on average 1.0 eV from the measured one and its dE/dP 7 meV per GPa, though a soft crystal's error per GPa can be many times that, and those tests say nothing of a magnet's slopes."}, "notes": ["The remaining notes are on the crystal's structure and ground state.", "r²SCAN+U can choose the wrong magnetic order, or give one to a crystal that really has none."], "caution": "Some of these results are doubtful; see the notes after them.", "structure": {"cell": {"a": 4.561, "c": 8.978}, "sites": [["Ga", "2a", 0, 0, 0], ["Cr", "2a", 0, 0, 0.3317], ["Nb", "2a", 0, 0, 0.6619], ["O", "4c", 0.1935, 0.1935, 0.1713], ["O", "4c", 0.1969, 0.1969, 0.4977], ["O", "4c", 0.2065, 0.2065, 0.8326]], "relaxed_in": "r²SCAN+U (U = 1 eV on Cr)", "starting_structure": "a calculated one from the Alexandria database"}, "values": {"gap_slope_with_pressure_meV_per_GPa": 5.6, "gap_slope_with_log_volume_eV": -1.32, "least_direct_gap_slope_with_log_volume_eV": -1.43, "log_moment_slope_with_log_volume": 0.81, "hydrostatic_bulk_modulus_GPa": 235}, "ground_state": {"method": "r²SCAN+U", "program": "dft", "energy_above_hull_meV_per_atom": 67, "band_gap_eV": 0.47, "magnetic_order": "ferromagnetic"}, "notes_on_the_results": {"notes": ["With 2% less and more volume (steps of 0.02 in ln V), and the shape and atoms relaxed, in the same magnetic order, the pressure changes by +4.92 and −4.46 GPa, which is a bulk modulus of 235 GPa. Each 1% of volume changes a by 0.38% and c by 0.24%.", "The r²SCAN+U gap changes by +25 meV when squeezed and by −28 meV when stretched, so dE/d ln V is −1.32 eV and dE/dP is 5.6 meV per GPa.", "The least direct gap changes by +27 meV when squeezed and by −31 meV when stretched, so its dE/d ln V is −1.43 eV and its dE/dP is 6.1 meV per GPa.", "The integral of the spin density's size, which is 0.28 μB per atom, changes by −1.53% when squeezed and by +1.73% when stretched, so d ln m/d ln V is 0.81. The net moment doesn't change.", "A small strain leads to a lower energy, so the structure may be unstable, and these results are for it with its symmetry kept.", "The remaining notes are on the crystal's structure and ground state.", "In our tests on oxides of tetravalent or pentavalent Cr, so narrow a gap in r²SCAN with a U was typically a quarter of HSE06's. So it may be several times too narrow, though the only one that we could set against measurement was too wide."]}, "run_times": {"this_property": ["r²SCAN+U relaxation in a fixed cell, 5 runs (18 atoms, 192 k-points, spin-polarised): from 16 s (2 steps) to 36 s (5 steps) on 16 vCPUs (AMD EPYC), summing to 2.4 min.", "r²SCAN+U single point with band energies, 3 runs (18 atoms, 192 k-points, bands at 33 k-points, spin-polarised): 16 to 19 s each on 16 vCPUs (AMD EPYC), summing to 52 s.", "Together these used 51 vCPU-minutes."]}}